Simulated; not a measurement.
{"material": "amorphous SiO₂/largely crystalline HfO₂ with an oxide layer of Sn", "family": "dipole layers between amorphous silica and largely crystalline hafnia", "design": {"dopant": "Sn", "codopant": null, "share": 50}, "added_cations_1e14_per_cm2": {"Sn": 7.26}, "method": "Learned potentials made this structure. NEP89 quenched the two films, and PET-MAD relaxed them, and then, with every mass set to 25 u, melted the middle of the stack at 5000 K, held it at 3200 K for 4.5 ps, cooled it to 1400 K in 9 ps and then to 100 K, and relaxed it. r²SCAN at 500 eV (PAW, Γ point, dipole correction) then relaxed it for up to 12 steps, towards 0.12 eV/Å. Atoms tagged 0 stayed where the potentials put them, and those tagged 2 moved as one body. The undoped stacks' and crystalline oxides' values were calculated beforehand in the DFT code, with the same PAW files. A threshold shift is the vacuum step of a blank, which is the same stack with a layer of HfO₂, less this stack's.", "check_against_measurements": "This method missed its check: for six elements, differences between mean shifts were 0.32 V off, where 0.25 was allowed and predicting no change gives 0.44. That supports a large change's direction, and not its size. The other quantities are unchecked. No measured shift was compared for Sn.", "limits": "There is no silicon channel, gate metal or fixed charge, and the layer was put at the interface by hand. The potentials have no explicit long-range electrostatics. PET-MAD's energies favour large dipoles more than r²SCAN's do, so it probably exaggerates differences between layers. The slab's free faces can set its gap. The melt's height is fixed by an assumed volume for each oxide, which the added thickness mostly repeats.", "note": "This is one small glass. Its step scatters from glass to glass by 0.6 to 1.2 V, depending on the layer, so only the mean of many is a prediction. A state's shares are as the DFT code divides it among the atoms, and another division would give other shares.", "zero_of_the_shifts": "The blank only adds HfO₂ to HfO₂, which should shift nothing, yet its vacuum step lies 0.26 ± 0.05 V from that of the stack with no layer, for an unknown cause. So the zero of these shifts is unsure by about that much, and those from the blank were mostly more negative than the measured ones. This layer's mean shift is negative from the blank and positive from the stack with no layer, so the calculation doesn't show which way it moves a threshold.", "threshold_shift_of_all_cells_V": {"mean": -0.005, "standard_error": 0.066, "cells": 121, "mean_from_the_stack_with_no_layer": 0.246}, "r2SCAN": {"vacuum_step_hafnia_less_silica_eV": -1.617, "slab_gap_eV": 2.239, "highest_filled_state_shares": {"O": 0.94, "Si": 0.0, "Hf": 0.05, "Sn": 0.01}, "lowest_empty_state_shares": {"O": 0.59, "Si": 0.03, "Hf": 0.03, "Sn": 0.35}, "threshold_shift_V": 0.667, "largest_force_left_eV_per_angstrom": 1.613, "dopants": {"Sn": {"effective_coordination_number": 4.8, "oxygen_bond_angstrom": 2.015, "share_of_its_oxygens_on_Si": 0.52, "share_of_its_oxygens_on_Hf": 0.3}}, "Si_O_Si_bridges": 40, "oxygens_on_one_Si": 16, "O_O_bonds": 0}, "structure_from_the_learned_potentials": {"cell_angstrom": [10.5, 10.5, 29.0], "elements": "O O O O Si O O Si O O O Si O O Si O O Si O O O O O O O O O O Si O Si O Si O O Si O Si O O O O Si O Si O O Si O O Si Si Si O O Si O O O O O Si Si O Si Si O Si Si Si O O O O O O O O O O Hf Hf Hf Hf Hf O Hf O O Hf Hf O O O O O O O O Hf O O O Hf Hf O Hf O O Hf Hf O Hf O O Hf O O O O O O Hf O O Hf Hf Hf O O Hf Hf Hf O Hf O O O O O O O O O O Sn O Sn O O Sn O O O Sn Sn O Sn O Sn O Sn O O O O O O", "tags": "010000101011000010001100101101100111011101101010101010001111111000110110212121212221211122121222221122121221111222212111122112112111222211111221111111111111111111111111", "positions_angstrom": [[1.927, 1.31, 7.473], [2.583, 8.118, 19.929], [3.949, 4.829, 5.702], [0.362, 1.265, 5.352], [1.901, 1.433, 5.84], [4.692, 8.739, 5.218], [6.582, 7.422, 11.206], [2.369, 4.428, 5.832], [5.308, 0.034, 9.296], [0.579, 6.617, 7.276], [0.553, 9.678, 11.728], [5.835, 6.022, 11.339], [9.398, 4.539, 7.053], [5.057, 4.369, 7.903], [8.849, 8.543, 5.898], [2.846, 0.21, 5.326], [1.434, 9.295, 14.369], [0.757, 1.27, 8.59], [10.086, 7.746, 5.176], [2.122, 8.178, 5.697], [6.859, 9.952, 11.866], [10.334, 5.875, 11.82], [7.41, 8.107, 5.265], [7.438, 3.297, 8.278], [5.476, 2.661, 9.944], [5.612, 6.641, 6.512], [4.696, 8.04, 9.456], [2.35, 8.183, 10.508], [5.364, 5.053, 6.472], [10.062, 2.059, 12.285], [6.057, 6.407, 14.21], [6.166, 9.104, 7.336], [8.04, 3.655, 6.801], [1.117, 1.506, 14.492], [0.349, 5.054, 9.376], [9.08, 7.961, 9.045], [9.86, 1.13, 7.785], [9.517, 2.414, 10.786], [6.579, 7.958, 14.019], [2.099, 2.724, 12.406], [2.357, 2.89, 5.278], [8.088, 8.982, 9.828], [0.46, 5.588, 13.277], [6.804, 4.389, 5.991], [0.727, 2.558, 13.283], [1.598, 4.3, 7.288], [4.226, 8.946, 12.086], [5.981, 8.136, 6.028], [8.82, 8.091, 12.272], [1.528, 5.65, 5.077], [2.058, 0.18, 14.89], [9.491, 1.085, 6.198], [6.082, 3.847, 9.071], [8.904, 10.156, 5.746], [3.611, 9.394, 7.524], [0.962, 7.053, 5.759], [5.279, 1.334, 12.338], [0.083, 8.253, 9.466], [8.757, 6.453, 9.638], [0.28, 2.326, 9.739], [6.302, 5.046, 10.159], [7.647, 8.598, 11.348], [3.885, 7.922, 10.873], [8.875, 8.168, 7.472], [4.966, 9.235, 8.415], [0.256, 5.11, 7.791], [4.247, 6.383, 11.312], [9.68, 5.365, 10.439], [3.306, 9.262, 5.924], [1.091, 9.178, 10.311], [8.289, 1.436, 10.454], [8.444, 2.309, 5.978], [2.561, 6.598, 23.861], [4.35, 0.376, 18.32], [2.557, 1.348, 23.864], [2.45, 10.431, 16.426], [6.059, 9.038, 23.919], [9.508, 0.215, 20.23], [4.306, 1.388, 21.909], [6.095, 0.236, 20.268], [9.56, 5.226, 22.389], [4.309, 2.641, 23.493], [0.81, 7.89, 23.491], [9.496, 4.367, 18.374], [7.808, 7.891, 23.491], [2.056, 5.755, 13.243], [0.872, 6.991, 19.794], [9.42, 8.032, 19.678], [7.808, 1.39, 21.908], [0.809, 2.64, 23.492], [0.723, 1.733, 19.794], [2.56, 9.038, 23.923], [4.191, 8.322, 17.993], [0.811, 4.112, 22.103], [0.805, 1.389, 21.907], [2.559, 3.789, 23.921], [9.558, 6.595, 23.861], [7.806, 6.64, 21.906], [7.642, 5.612, 18.359], [2.512, 9.714, 18.307], [6.057, 6.597, 23.861], [9.559, 3.786, 23.914], [7.797, 0.039, 18.22], [2.561, 10.476, 22.394], [9.653, 9.57, 18.396], [6.059, 1.348, 23.864], [6.059, 5.227, 22.39], [4.363, 3.23, 18.374], [9.545, 5.526, 20.207], [7.794, 6.805, 19.877], [4.249, 1.748, 19.82], [7.809, 9.363, 22.103], [6.059, 10.477, 22.394], [9.56, 9.035, 23.914], [6.06, 3.788, 23.918], [7.857, 1.619, 19.771], [4.307, 6.638, 21.904], [0.223, 4.047, 13.821], [9.263, 8.429, 16.624], [2.697, 5.542, 20.162], [5.987, 5.493, 20.309], [4.309, 4.111, 22.104], [4.309, 7.889, 23.491], [4.641, 5.756, 18.087], [0.671, 3.13, 18.231], [7.809, 2.641, 23.492], [5.927, 9.665, 18.539], [6.123, 4.181, 18.703], [4.309, 9.361, 22.104], [6.544, 5.898, 15.668], [2.424, 4.176, 18.341], [4.229, 6.93, 19.8], [9.561, 10.476, 22.392], [0.813, 9.363, 22.105], [2.559, 5.226, 22.391], [7.808, 4.113, 22.102], [9.08, 9.972, 14.354], [0.921, 5.678, 18.365], [2.484, 2.792, 19.955], [6.122, 8.027, 19.735], [9.49, 2.773, 20.057], [9.559, 1.344, 23.864], [0.808, 6.637, 21.907], [7.788, 3.063, 18.196], [6.207, 5.524, 12.87], [7.69, 9.088, 15.366], [4.306, 3.952, 14.167], [3.831, 2.369, 13.209], [8.957, 3.957, 10.771], [6.546, 8.463, 16.928], [0.256, 6.913, 16.403], [1.323, 10.494, 9.42], [2.592, 4.065, 16.403], [6.208, 10.415, 14.982], [2.954, 5.275, 14.919], [5.318, 9.969, 13.312], [9.666, 5.299, 16.629], [10.317, 8.84, 13.329], [0.881, 8.293, 18.051], [6.378, 1.033, 10.566], [2.194, 6.773, 16.066], [5.126, 7.057, 16.658], [0.688, 0.34, 18.306], [4.445, 6.739, 14.717], [10.37, 6.848, 14.234], [6.118, 2.744, 20.126], [2.544, 0.28, 20.156], [3.501, 0.541, 14.065]]}, "structure_after_r2SCAN": {"cell_angstrom": [10.5, 10.5, 29.0], "elements": "O O O O Si O O Si O O O Si O O Si O O Si O O O O O O O O O O Si O Si O Si O O Si O Si O O O O Si O Si O O Si O O Si Si Si O O Si O O O O O Si Si O Si Si O Si Si Si O O O O O O O O O O Hf Hf Hf Hf Hf O Hf O O Hf Hf O O O O O O O O Hf O O O Hf Hf O Hf O O Hf Hf O Hf O O Hf O O O O O O Hf O O Hf Hf Hf O O Hf Hf Hf O Hf O O O O O O O O O O Sn O Sn O O Sn O O O Sn Sn O Sn O Sn O Sn O O O O O O", "tags": "010000101011000010001100101101100111011101101010101010001111111000110110212121212221211122121222221122121221111222212111122112112111222211111221111111111111111111111111", "positions_angstrom": [[1.927, 1.31, 7.473], [2.576, 8.646, 19.702], [3.949, 4.829, 5.702], [0.362, 1.265, 5.352], [1.901, 1.433, 5.84], [4.692, 8.739, 5.218], [6.561, 7.323, 11.616], [2.369, 4.428, 5.832], [5.201, 0.081, 9.264], [0.579, 6.617, 7.276], [1.028, 9.52, 11.844], [5.831, 5.9, 11.479], [9.398, 4.539, 7.053], [5.057, 4.369, 7.903], [8.849, 8.543, 5.898], [2.846, 0.21, 5.326], [1.142, 9.613, 14.56], [0.757, 1.27, 8.59], [10.086, 7.746, 5.176], [2.122, 8.178, 5.697], [6.592, 9.912, 11.763], [10.165, 6.009, 11.759], [7.41, 8.107, 5.265], [7.438, 3.297, 8.278], [5.472, 2.718, 9.952], [5.612, 6.641, 6.512], [4.835, 7.996, 9.45], [2.306, 7.967, 10.063], [5.364, 5.053, 6.472], [9.953, 2.122, 12.273], [6.25, 5.925, 14.394], [6.166, 9.104, 7.336], [8.04, 3.655, 6.801], [1.06, 1.789, 14.395], [0.326, 5.076, 9.38], [8.915, 7.973, 9.047], [9.86, 1.13, 7.785], [9.462, 2.43, 10.744], [7.496, 6.96, 14.356], [1.911, 2.919, 12.18], [2.357, 2.89, 5.278], [7.697, 8.838, 9.703], [0.414, 5.798, 13.162], [6.804, 4.389, 5.991], [0.615, 2.782, 13.181], [1.598, 4.3, 7.288], [3.867, 8.861, 11.911], [5.981, 8.136, 6.028], [8.913, 8.438, 11.982], [1.528, 5.65, 5.077], [1.945, 0.459, 14.805], [9.491, 1.085, 6.198], [6.099, 3.896, 9.074], [8.904, 10.156, 5.746], [3.611, 9.394, 7.524], [0.962, 7.053, 5.759], [5.125, 1.366, 12.178], [-0.169, 8.424, 9.581], [8.68, 6.433, 9.563], [0.255, 2.322, 9.738], [6.325, 5.088, 10.168], [7.488, 8.598, 11.306], [3.794, 7.763, 10.705], [8.875, 8.168, 7.472], [4.966, 9.235, 8.415], [0.256, 5.11, 7.791], [4.249, 6.286, 11.287], [9.614, 5.393, 10.391], [3.306, 9.262, 5.924], [1.115, 9.11, 10.259], [8.268, 1.389, 10.437], [8.444, 2.309, 5.978], [2.596, 7.108, 23.517], [4.416, 0.881, 18.041], [2.592, 1.859, 23.52], [2.576, 10.87, 16.232], [6.094, 9.548, 23.576], [9.51, 0.716, 19.876], [4.341, 1.898, 21.566], [6.158, 0.748, 19.919], [9.595, 5.737, 22.046], [4.344, 3.151, 23.15], [0.845, 8.4, 23.148], [9.508, 4.827, 18.027], [7.843, 8.401, 23.148], [2.017, 5.894, 12.99], [0.891, 7.513, 19.497], [9.462, 8.546, 19.365], [7.843, 1.901, 21.565], [0.844, 3.15, 23.149], [0.766, 2.287, 19.472], [2.595, 9.548, 23.58], [4.127, 8.886, 17.756], [0.846, 4.622, 21.76], [0.84, 1.899, 21.564], [2.595, 4.3, 23.578], [9.593, 7.105, 23.518], [7.841, 7.15, 21.563], [7.773, 6.113, 18.002], [2.54, 10.274, 18.121], [6.092, 7.107, 23.518], [9.594, 4.296, 23.571], [7.798, 0.413, 17.832], [2.597, 10.987, 22.051], [9.682, 10.059, 18.071], [6.094, 1.858, 23.52], [6.094, 5.737, 22.047], [4.393, 3.747, 17.977], [9.648, 6.042, 19.833], [7.797, 7.296, 19.523], [4.352, 2.313, 19.472], [7.844, 9.874, 21.76], [6.094, 10.987, 22.05], [9.595, 9.545, 23.571], [6.095, 4.299, 23.575], [7.871, 2.129, 19.39], [4.342, 7.148, 21.561], [0.132, 4.265, 13.694], [9.252, 8.589, 16.522], [2.672, 6.053, 19.902], [6.03, 5.992, 19.88], [4.344, 4.621, 21.76], [4.344, 8.399, 23.148], [4.401, 6.319, 17.823], [0.753, 3.732, 17.999], [7.845, 3.151, 23.148], [5.944, 10.103, 18.24], [6.162, 4.751, 18.077], [4.344, 9.872, 21.761], [5.916, 5.391, 15.94], [2.55, 4.721, 18.08], [4.246, 7.461, 19.525], [9.596, 10.986, 22.048], [0.848, 9.873, 21.761], [2.595, 5.736, 22.048], [7.844, 4.623, 21.759], [8.772, 9.952, 14.252], [1.157, 6.36, 17.931], [2.571, 3.315, 19.646], [6.122, 8.554, 19.516], [9.488, 3.276, 19.709], [9.594, 1.854, 23.521], [0.843, 7.148, 21.563], [7.863, 3.547, 17.754], [6.207, 5.165, 12.92], [7.676, 8.697, 15.227], [4.2, 3.921, 13.948], [3.64, 2.456, 12.889], [8.916, 3.967, 10.708], [6.397, 8.492, 16.815], [0.552, 7.347, 16.223], [1.309, 10.49, 9.437], [2.512, 4.565, 16.112], [5.806, 9.533, 14.682], [3.108, 5.493, 14.547], [4.917, 9.994, 13.033], [9.877, 5.738, 16.308], [10.246, 9.078, 13.259], [0.98, 8.857, 17.693], [6.345, 1.052, 10.476], [2.613, 7.279, 15.649], [4.588, 7.616, 16.256], [0.699, 0.878, 17.999], [4.745, 6.834, 14.3], [10.533, 7.146, 14.094], [6.189, 3.291, 19.63], [2.568, 0.826, 19.872], [3.267, 0.635, 13.763]]}, "run_times": ["melt and quench of 2 cells with the learned potential PET-MAD, 64 runs (168 atoms): 2,210 to 6,397 s each on 4 vCPUs (AMD EPYC, Intel Xeon).", "r²SCAN relaxation, 126 runs (168 atoms): 108 to 1,826 s each on 16 vCPUs (AMD EPYC, Intel Xeon).", "HSE06 single point, 4 runs (168 atoms): 455 to 894 s each on 16 vCPUs (AMD EPYC, Intel Xeon)."]}